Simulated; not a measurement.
{"formula": "Ta2V3Al", "space_group": "R-3m", "property": "Bader charges", "method": {"name": "r²SCAN, with Bader's analysis of the density", "program": "our DFT code", "known_error": "In our tests on over 100 crystals, our DFT code's and VASP's mean charges of an element differed by 0.01 e in the median, and by about 0.3 e at most, in perchlorates, where our DFT code's match a calculation with all the electrons."}, "notes": ["A Bader charge is not an oxidation state: in a salt it's usually smaller, and in an alloy it also counts how the atoms share the space.", "Our own script averages the atoms' charges, and gives any maximum of the density on a bond between two like atoms of a non-metal or metalloid to those atoms.", "Electrons between the atoms, as in an electride, count as an atom's unless the density has a maximum there.", "The values leave out spin–orbit coupling."], "structure": {"cell": {"a": 4.903, "c": 13.012}, "sites": [["Ta", "6c", 0, 0, 0.3749], ["V", "9d", 0.5, 0, 0.5], ["Al", "3a", 0, 0, 0]], "relaxed_in": "r²SCAN", "starting_structure": "a calculated one from the Alexandria database"}, "values": {"mean_charges_e": {"Ta": 0.14, "V": -0.1, "Al": 0.0}, "mean_basin_volumes_Å3": {"Ta": 18.6, "V": 13.4, "Al": 12.8}}, "ground_state": {"method": "r²SCAN", "program": "our DFT code", "energy_above_hull_meV_per_atom": 78, "magnetic_order": "none"}, "run_times": {"this_property": ["Our DFT code, r²SCAN single point with Bader charges (6 atoms, 1,024 k-points): 19 s on 4 vCPUs (AMD EPYC)."]}}